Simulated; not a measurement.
{"formula": "MnRhP", "space_group": "Pnma", "property": "magnetic ground state among collinear orders", "method": {"name": "r²SCAN", "program": "dft", "known_error": "On metals of V to Ni other than oxides and halides in our tests, it told rightly whether a magnet has a net moment or is an antiferromagnet in 82 of 96, made strong magnets' net moments 14% too large on average, and gave moments to 13 of 22 that have no magnetic order. Its competing phases and elements may have used any of our builds. Put on one zero, their energies agreed within 0.13 meV per atom in nine of ten, but about one magnetic run in fifty ended in another state."}, "notes": ["The moments are spins alone, and a site's is that within a sphere whose radius is about 0.4 of its atom's shortest bond.", "Moments that are too large can reverse the polarisation's sign, as they do in iron.", "In our tests r²SCAN made most magnetic metals' net moments too large, a few by over half. A weak moment can be several times too large, and even a large one may not be real.", "r²SCAN's large moments on Mn made several metals' volumes over 5% too large in our tests."], "caution": "Some of these results are doubtful; see the notes after them.", "values": {"magnetic_order": "ferromagnetic", "kind_of_order_is_decided_in_this_method": true, "net_moment_μB_per_formula_unit": 3.33, "magnetisation_T": 0.97, "site_moments_μB": {"Mn": 3.56, "Rh": -0.11, "P": -0.12}, "spin_polarisation_at_fermi_level_percent": -20, "list_of_orders": [{"order": "parallel spins", "energy_meV_per_magnetic_atom": 0}, {"order": "spins opposed in none of the Mn–Mn pairs at 3.01 Å, half at 3.31 Å and half at 6.68 Å", "energy_meV_per_magnetic_atom": 45}, {"order": "spins opposed in half of the Mn–Mn pairs at 3.01 Å, all at 3.31 Å and none at 6.68 Å", "energy_meV_per_magnetic_atom": 99}, {"order": "spins opposed in none of the Mn–Mn pairs at 3.01 Å, all at 3.31 Å and all at 6.68 Å", "energy_meV_per_magnetic_atom": 116}, {"order": "spins opposed in all of the Mn–Mn pairs at 3.01 Å, half at 3.31 Å and half at 6.68 Å", "energy_meV_per_magnetic_atom": 132}]}, "measured": ["Measured on MnPRh (P-62m): saturation moment per atom 1.067 μB (single crystal, 2 K, SQUID magnetometry).", "Measured on MnRhP (Fe2P type, P-62m): saturation moment per atom 1 μB."], "structure": {"cell": {"a": 6.191, "b": 3.653, "c": 7.095}, "sites": [["Mn", "4c", 0.0294, 0.25, 0.1671], ["Rh", "4c", 0.1503, 0.25, 0.5694], ["P", "4c", 0.26, 0.25, 0.8775]], "relaxed_in": "r²SCAN", "starting_structure": "a calculated one from the Open Quantum Materials Database"}, "ground_state": {"method": "r²SCAN", "program": "dft", "energy_above_hull_meV_per_atom": 0}, "notes_on_the_results": {"notes": ["By their coarse meshes of k-points, the list's energies can be several meV off.", "The polarisation is averaged over about 0.1 eV, and is negative since it favours the minority spin.", "This is the lowest state found from 13 collinear starts. The list's distances and energies, per Mn, are from rougher runs with fewer k-points, on the structure relaxed from parallel spins. With the two compared states relaxed and with the full k-points, the best other state lies 42 meV per Mn higher. The list leaves out further states, from +118 up."]}}